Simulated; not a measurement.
{"formula": "GaAlTeO6", "space_group": "P4_2nm", "property": "surface energy and band edges", "of": {"face": "(1 0 0)", "termination": "3 O, with GaAlTe at 0.88 Å beneath it as cut"}, "method": {"name": "r²SCAN on a slab, with HSE06 for the band edges that are marked so", "program": "dft", "known_error": "In our tests on ten faces, ionisation energies were on average 0.4 eV off in HSE06 and 0.8 in r²SCAN, and up to 1.1 and 1.7 too low (MgO), and seven faces' affinities 0.3 and 0.4 eV off on average, and up to 0.9 and 1.2; the surface energy is untested."}, "notes": ["The band edges are the crystal's own, and leave out the face's states in the gap.", "The cut breaks 5.0 Al–O (1.92 Å), 5.0 Ga–O (1.97 Å) and 5.0 Te–O (1.93 Å) bonds per nm², for the two new faces together.", "The slab is bare and stoichiometric. A learned potential (PET-OMat) chose its cut and starting positions, from which r²SCAN relaxed it, with its middle held. A reconstruction may have been missed.", "The values leave out spin–orbit coupling.", "The remaining notes are on the crystal's structure and ground state.", "The gap in r²SCAN is typically 20 to 30% too narrow, by our tests."], "values": {"surface_energy_J_per_m2": 1.54, "ionisation_energy_eV": 8.69, "electron_affinity_eV": 6.16, "ionisation_energy_hse06_eV": 9.62, "electron_affinity_hse06_eV": 5.92, "gap_at_face_eV": 1.88, "filled_surface_states_above_valence_top_eV": 0.54, "empty_surface_states_below_conduction_bottom_eV": 0.11, "tensile_surface_stress_averaged_over_directions_N_per_m": 1.5, "outer_atoms_move_out_from_slab_middle_A": {"O": 0.12}}, "structure": {"cell": {"a": 4.506, "c": 8.854}, "sites": [["Ga", "2a", 0, 0, 0], ["Al", "2a", 0, 0, 0.3303], ["Te", "2a", 0, 0, 0.6654], ["O", "4c", 0.1907, 0.1907, 0.4973], ["O", "4c", 0.1965, 0.1965, 0.1697], ["O", "4c", 0.1988, 0.1988, 0.8283]], "relaxed_in": "r²SCAN", "starting_structure": "a calculated one from the Alexandria database", "slab": {"atoms": 90, "thickness_A": 22.5, "surface_cell": {"a": 4.51, "b": 8.85, "gamma": 90.0}}}, "ground_state": {"method": "r²SCAN", "program": "dft", "energy_above_hull_meV_per_atom": 3, "magnetic_order": "none"}, "run_times": {"this_property": ["The learned potential PET-OMat, first guess at the structure, which DFT may not use (18 atoms): 9 s on 4 vCPUs (AMD EPYC).", "The learned potential PET-OMat, screening and relaxations of candidate slabs, 3 runs (at most 128 atoms): from 2.7 min (1 face) to 8.7 min (12 faces) on 16 vCPUs (AMD EPYC), summing to 15 min.", "r²SCAN relaxation in a fixed cell, 6 runs (cell with vacuum): from 17 s (54 atoms, 8 k-points, 5 steps) to 2.1 min (90 atoms, 8 k-points, 6 steps) on 16 vCPUs (Intel Xeon), summing to 6.7 min.", "r²SCAN single point, 8 runs (cell with vacuum): from 24 s (54 atoms, 15 k-points) to 1.8 min (108 atoms, 20 k-points) on 16 vCPUs, summing to 6.3 min.", "r²SCAN single point, 5 runs: from 12 s (18 atoms, 90 k-points) to 57 s (18 atoms, 220 k-points) on 4 vCPUs (Intel Xeon), summing to 2.8 min.", "r²SCAN single point with band energies, 3 runs (cell with vacuum): from 98 s (90 atoms, 15 k-points, bands at 18 k-points) to 2.4 min (108 atoms, 20 k-points, bands at 16 k-points) on 16 vCPUs (Intel Xeon), summing to 5.7 min.", "r²SCAN single point with band energies (18 atoms, 75 k-points, bands at 1 k-point): 13 s on 4 vCPUs (Intel Xeon).", "HSE06 single point, 4 runs: from 25 s (18 atoms, 75 k-points) to 2.8 min (72 atoms, 6 k-points, cell with vacuum) on 16 vCPUs, summing to 5.1 min.", "Together these used 11 vCPU-hours.", "These runs were for 3 cuts of its faces together."]}}